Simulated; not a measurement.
{"formula": "MnCo5", "space_group": "P-62m", "property": "phonon spectrum", "method": {"name": "harmonic phonons by finite displacements in r²SCAN", "program": "13 for the dynamical matrices, with our own scripts for the force constants, their interpolation and the sums", "known_error": "In our tests of r²SCAN, 11 of 136 crystals with a measured structure had an imaginary mode, and in 7 crystals whose lowest mode was at 20i to 73i cm⁻¹, VASP's lay within 9 cm⁻¹ of it. Those tests had phonopy's usual interpolation, and not this one, which hasn't been tested against measurement. It's least sure for the softest sound waves, which it can make too stiff or too soft, above all in layers, chains or molecules."}, "notes": ["The force constants are from frozen waves at 12 distinct wavevectors, on a superlattice that is at least 16 Å across.", "The electrons are smeared by 0.15 eV, which weakens any anomaly that comes from the Fermi surface.", "The zone's boundary is listed only where a wave doubles the cell.", "The k-points can move a metal's low modes far: in our tests a denser mesh raised one by half in one metal, and made a large imaginary one real in another.", "A negative frequency is an imaginary one.", "The remaining notes are on the crystal's structure and ground state.", "r²SCAN puts the magnetic metals Cr, Fe and Co too low in energy beside many of their compounds, so one that has been made can seem unstable, most of all where that element is among its competing phases.", "r²SCAN can give a metal moments that are too large, or that the real one lacks, and can choose the wrong order."], "caution": "Some of these results are doubtful; see the notes after them.", "structure": {"cell": {"a": 4.308, "c": 4.198}, "sites": [["Mn", "1a", 0, 0, 0], ["Co", "2c", "1/3", "2/3", 0], ["Co", "3g", 0.336, 0, 0.5]], "relaxed_in": "r²SCAN", "starting_structure": "a calculated one from the Alexandria database"}, "values": {"has_imaginary_modes": true, "most_imaginary_frequency_cm-1": -131, "most_imaginary_at": "Γ", "highest_frequency_cm-1": 314, "optical_frequencies_at_gamma_cm-1": [-131, -63, -63, 84, 84, 203, 203, 204, 209, 220, 220, 227, 257, 257, 274], "frequencies_at_zone_boundary_cm-1": {"A": [-82, -82, -30, -30, 60, 60, 83, 135, 156, 156, 194, 208, 226, 226, 244, 281, 281, 287], "L": [-79, -54, 95, 135, 141, 143, 157, 159, 160, 162, 175, 179, 206, 222, 240, 251, 277, 314], "M": [-75, 27, 55, 106, 110, 120, 133, 148, 158, 160, 207, 221, 225, 230, 232, 244, 284, 303]}, "dispersion_cm-1": {"(ζ, 0, 0)": {"ζ = 0": [-131, -63, -63, 0, 0, 0, 84, 84, 203, 203, 204, 209, 220, 220, 227, 257, 257, 274], "ζ = 1/8*": [-89, -74, -58, 25, 43, 70, 91, 105, 189, 201, 202, 204, 214, 215, 224, 265, 268, 277], "ζ = 1/4": [-80, 11, 11, 67, 87, 97, 132, 143, 175, 176, 179, 204, 208, 224, 225, 269, 282, 286], "ζ = 3/8*": [-78, 30, 44, 100, 107, 110, 143, 157, 163, 163, 189, 204, 217, 229, 230, 261, 284, 298], "ζ = 1/2": [-75, 27, 55, 106, 110, 120, 133, 148, 158, 160, 207, 221, 225, 230, 232, 244, 284, 303]}, "(ζ, ζ, 0)": {"ζ = 0": [-131, -63, -63, 0, 0, 0, 84, 84, 203, 203, 204, 209, 220, 220, 227, 257, 257, 274], "ζ = 1/6*": [-58, -54, 25, 61, 100, 121, 133, 158, 169, 171, 172, 208, 212, 218, 225, 278, 282, 283], "ζ = 1/4": [-48, -48, 49, 81, 118, 123, 126, 150, 151, 181, 206, 214, 217, 225, 230, 276, 283, 284], "ζ = 1/3*": [-47, -47, 55, 104, 104, 111, 133, 133, 145, 203, 205, 205, 232, 232, 248, 272, 272, 282], "ζ = 1/2": [-75, 27, 55, 106, 110, 120, 133, 148, 158, 160, 207, 221, 225, 230, 232, 244, 284, 303]}, "(0, 0, ζ)": {"ζ = 0": [-131, -63, -63, 0, 0, 0, 84, 84, 203, 203, 204, 209, 220, 220, 227, 257, 257, 274], "ζ = 1/8*": [-85, -75, -75, 19, 19, 64, 81, 81, 192, 192, 192, 209, 221, 221, 234, 264, 264, 279], "ζ = 1/4": [-91, -91, 30, 30, 72, 73, 73, 118, 170, 175, 175, 220, 223, 223, 242, 274, 274, 286], "ζ = 3/8*": [-89, -89, 18, 18, 63, 63, 86, 146, 161, 161, 161, 225, 225, 225, 244, 280, 280, 287], "ζ = 1/2": [-82, -82, -30, -30, 60, 60, 83, 135, 156, 156, 194, 208, 226, 226, 244, 281, 281, 287]}}, "density_of_states": {"bin_width_cm-1": 20, "percent_of_modes": [0, 1, 2, 3, 5, 7, 7, 10, 9, 7, 12, 8, 1, 5, 9, 2], "percent_imaginary": 11.0}, "mean_frequency_cm-1": null, "zero_point_energy_meV_per_atom": null, "vibrational_entropy_J_per_K_mol_atoms": null, "isochoric_heat_capacity_J_per_K_mol_atoms": null}, "ground_state": {"method": "r²SCAN", "program": "our DFT code", "energy_above_hull_meV_per_atom": 160, "magnetic_order": "ferromagnetic"}, "notes_on_the_results": {"notes": ["For the interpolation, each force constant is shared among its pair's periodic images, with weights that fall as the seventh power of their distance, and the shares are then adjusted to meet Born and Huang's conditions of rotational invariance and zero stress. That leaves the modes at the superlattice's own wavevectors as they were calculated.", "The structure was relaxed with older ones.", "The imaginary modes weren't calculated again with more k-points, although too few can make one where the bands are steep.", "There are imaginary modes at 12 of the 12 wavevectors that were calculated. The lowest calculated mode is 131i cm⁻¹ at Γ. It has 84% of its kinetic energy on Co and 16% on Mn, and moves the atoms mostly along c. Co moves furthest. So in r²SCAN the crystal would distort at 0 K, but that functional can invent such a mode in a magnetic metal. In our test it gave a stable ferromagnet (hcp Co) a mode of about 250i cm⁻¹ in two codes, where PBEsol has a real one at 266 cm⁻¹. But 11% of the modes in its spectrum are imaginary, against 1% in that test.", "The sums over the modes don't count as values, since they need every mode to be real. With every imaginary mode, which is 11.0% of all, taken as a real one of the same size, the sums over the zone give a mean frequency of 167 cm⁻¹, a zero-point energy of 31.1 meV per atom, and at 298 K an entropy of 34.6 and a heat capacity of 23.4 J/(K·mol of atoms).", "The forces are those of its calculated ferromagnetic order at 0 K.", "The dispersion's lines are in the reciprocal axes of the conventional cell, and run from Γ up to the wave that doubles the primitive cell. A point with * is interpolated, which is least sure for the lowest branches, and can make a real mode imaginary, or an imaginary one real."]}, "run_times": {"this_property": ["Our DFT code, r²SCAN single point, 67 runs (spin-polarised): from 11 s (6 atoms, 12×12×12 k-mesh) to 25 min (24 atoms, 432 k-points) on 16 vCPUs, summing to 9.0 h.", "Our DFT code, r²SCAN single point, 2 runs (6 atoms, 12×12×12 k-mesh, spin-polarised): 79 to 82 s each on 8 vCPUs (AMD EPYC).", "phonopy, phonon spectrum and thermal properties from given force constants, 2 runs (6 atoms): 1 to 3 s each on 1 vCPU (Intel Xeon).", "phonopy, phonon density of states from given force constants (6 atoms): 1 s on 1 vCPU (Intel Xeon).", "phonopy, phonon dispersion from given force constants (6 atoms): 1 s on 1 vCPU (Intel Xeon).", "Together these used 144 vCPU-hours."]}}